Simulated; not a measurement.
{"formula": "Ba2CeGaS5", "space_group": "Cmc2_1", "property": "electric field gradients and quadrupole couplings", "method": {"name": "r²SCAN+rVV10", "program": "dft", "known_error": "In our tests on 74 crystals, none a known magnet or with a U, 83 quadrupole couplings lay typically 10% from the measured ones, but small ones can be far off, and in four salts with nearly degenerate d orbitals Fe's Mössbauer splittings were mostly 1.6 to 3 times too large."}, "notes": ["The gradients are for atoms at rest. Vzz is the tensor's principal value of largest size. A coupling is the size of eQVzz/h, for the isotope's tabulated quadrupole moment Q (Stone, IAEA, INDC(NDS)-0833, 2021). A site's number counts its element's sites in the structure's order.", "Spin–orbit coupling is left out, which can move the gradients at and beside Ce. In our tests it moved some heavy elements' by next to nothing, and Bi's in Bi₂Se₃ by over half.", "The gradients are those of the magnetic state, whose order, uneven filling of the orbitals or slight distortion can give a site a gradient or an asymmetry that the structure's symmetry forbids. Where it makes a site's atoms differ, the largest is given. An NQR line leaves out the hyperfine field of that order, which would split it.", "The remaining notes are on the crystal's structure and ground state.", "r²SCAN leaves the 4f electron of trivalent Ce at the Fermi level, which can make an insulator a metal. A partly filled 4f shell has several states in r²SCAN, and a calculation can end in one that is up to 0.1 eV per atom above the lowest.", "Beside the open 4f shell of trivalent Ce, Eu or Yb, the gap in r²SCAN+rVV10 usually opens at the 4f levels, and was 4 to 8 times too narrow in our tests on five oxides.", "r²SCAN+rVV10 can choose the wrong magnetic order, or give one to a crystal that really has none."], "caution": "Some of these results are doubtful; see the notes after them.", "structure": {"cell": {"a": 4.122, "b": 18.055, "c": 13.016}, "sites": [["Ba", "4a", 0, 0.117, 0], ["Ba", "4a", 0, 0.1281, 0.3495], ["Ce", "4a", 0, 0.1978, 0.6537], ["Ga", "4a", 0, 0.4472, 0.2653], ["S", "4a", 0, 0.0329, 0.6726], ["S", "4a", 0, 0.2975, 0.0096], ["S", "4a", 0, 0.3223, 0.3095], ["S", "4a", 0, 0.348, 0.6729], ["S", "4a", 0, 0.495, 0.9154]], "relaxed_in": "r²SCAN+rVV10", "starting_structure": "a calculated one from the Alexandria database"}, "values": {"sites": {"Ba1": {"Vzz_1e21_V_per_m2": -5.81, "asymmetry": 0.47, "isotope": "137Ba", "quadrupole_coupling_size_MHz": 33.1, "highest_NQR_line_MHz": 17.2}, "Ba2": {"Vzz_1e21_V_per_m2": 6.03, "asymmetry": 0.61, "isotope": "137Ba", "quadrupole_coupling_size_MHz": 34.4, "highest_NQR_line_MHz": 18.2}, "Ce": {"Vzz_1e21_V_per_m2": null}, "Ga": {"Vzz_1e21_V_per_m2": -6.01, "asymmetry": 0.16, "Vzz_axis": "at 13° to its shortest bond (to S)", "isotope": "69Ga", "quadrupole_coupling_size_MHz": 24.8, "highest_NQR_line_MHz": 12.5}, "S1": {"Vzz_1e21_V_per_m2": 12.6, "asymmetry": 0.58, "isotope": "33S", "quadrupole_coupling_size_MHz": 21.2, "highest_NQR_line_MHz": 11.2}, "S2": {"Vzz_1e21_V_per_m2": 0.5, "asymmetry": 0.41, "isotope": "33S", "quadrupole_coupling_size_MHz": 0.838, "highest_NQR_line_MHz": 0.431}, "S3": {"Vzz_1e21_V_per_m2": 8.35, "asymmetry": 0.02, "isotope": "33S", "quadrupole_coupling_size_MHz": 14.0, "highest_NQR_line_MHz": 7.01}, "S4": {"Vzz_1e21_V_per_m2": 1.5, "asymmetry": 0.86, "isotope": "33S", "quadrupole_coupling_size_MHz": 2.51, "highest_NQR_line_MHz": 1.4}, "S5": {"Vzz_1e21_V_per_m2": 11.2, "asymmetry": 0.08, "isotope": "33S", "quadrupole_coupling_size_MHz": 18.7, "highest_NQR_line_MHz": 9.38}}}, "ground_state": {"method": "r²SCAN+rVV10", "program": "dft", "energy_above_hull_meV_per_atom": 27, "magnetic_order": "antiferromagnetic"}, "notes_on_the_results": {"notes": ["In 10²¹ V/m², Vzz comes out as +3.12 (asymmetry 0.08) at Ce. That isn't given as a value, since the f shell may be partly filled, and this calculation can't be relied on for which of its orbitals are filled.", "By Löwdin's projections, Ga's p orbital along the axis of Vzz holds 0.59 electrons, and the two across it 0.56 each on average. These counts move charge from anions to cations, so they compare only between sites with like neighbours, and to about 0.03 electron. In our tests an imbalance of under 0.2 electron followed the gradient poorly.", "Where the asymmetry is near 1, Vzz's sign and axis say little."]}, "run_times": {"this_property": ["r²SCAN+rVV10 single point with electric field gradients (36 atoms, 96 k-points, spin-polarised): 6.4 min on 16 vCPUs (AMD EPYC).", "r²SCAN+rVV10 single point (36 atoms, 96 k-points, spin-polarised): 16 min on 16 vCPUs (Intel Xeon).", "Together these used 6.0 vCPU-hours."]}}